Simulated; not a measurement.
{"formula": "Hf2Ni2Be15", "space_group": "R-3m", "property": "plasma frequency and Fermi velocity", "method": {"name": "r²SCAN", "program": "The DFT code and BoltzTraP2 26.3.1", "known_error": "In our tests on 28 metals, its plasma frequencies missed the measured ones by 13% in the median and were mostly too high, most of all in the magnets Fe and FeSn, at 1.7 and 2.6 times the measured."}, "notes": ["BoltzTraP2 interpolated the bands from 2288 irreducible k-points. The sums over the Fermi surface are at 300 K, without spin–orbit coupling. The plasma frequency is Drude's, unscreened. All electrons are taken to have one mean free path λ, which isn't calculated. Correlations that make electrons heavier are left out."], "structure": {"cell": {"a": 7.535, "c": 11.005}, "sites": [["Hf", "6c", 0, 0, 0.3431], ["Ni", "6c", 0, 0, 0.1058], ["Be", "9d", 0.5, 0, 0.5], ["Be", "18f", 0.2815, 0, 0], ["Be", "18h", 0.1662, 0.8338, 0.1758]], "relaxed_in": "r²SCAN", "starting_structure": "a calculated one from the Open Quantum Materials Database"}, "values": {"plasma_frequency_eV": 3.65, "rms_fermi_velocity_1e5_m_per_s": 4.25, "resistivity_times_mean_free_path_1e-16_ohm_m2": 17.1, "lowest_plasma_frequency_eV": 3.41, "highest_plasma_frequency_eV": 4.1, "resistivity_times_mean_free_path_along_best_axis_1e-16_ohm_m2": 13.7, "resistivity_times_mean_free_path_along_worst_axis_1e-16_ohm_m2": 19.5}, "ground_state": {"method": "r²SCAN", "program": "dft", "energy_above_hull_meV_per_atom": 15, "magnetic_order": "none"}, "notes_on_the_results": {"notes": ["The plasma frequency is 3.41 eV in the ab plane and 4.10 along c, with a root mean square of 3.65. On their own k-mesh, these sums have 0.27 states per eV and atom at the Fermi level.", "The resistivity times λ is 19.5 × 10⁻¹⁶ Ω m² in the ab plane and 13.7 along c, with a harmonic mean of 17.1."]}, "run_times": {"this_property": ["r²SCAN single point with band energies, 10 runs (19 atoms, 7×7×7 k-mesh): from 10 s (bands at 322 k-points) to 35 s (bands at 978 k-points) on 16 vCPUs (Intel Xeon), summing to 3.5 min.", "BoltzTraP2, band interpolation and Boltzmann transport, 5 runs (19 atoms): from 3 s (5 bands, 58 irreducible k-points) to 37 s (6 bands, 2,288 irreducible k-points) on 4 vCPUs (AMD EPYC), summing to 57 s.", "Together these used 60 vCPU-minutes."]}}